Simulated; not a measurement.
{"formula": "Nd3Ga3Ge2O10S3", "space_group": "P-62c", "property": "the band gap in LAK, TASK, mTASK or HLE17, semilocal stand-ins for a hybrid", "method": {"name": "a meta-GGA made for gaps, starting from the crystal as relaxed in r²SCAN", "program": "VASP 6.6.1", "settings": {"functional": "TASK"}, "run_in": "TASK", "in_general": "Each meta-GGA is self-consistent on the ground state's structure and magnetic order, without spin–orbit coupling. Against measured gaps, our mean signed errors for s–p semiconductors and for insulators over 4.5 eV were: TASK +0.1 and −0.5 eV, mTASK +0.4 and +0.5, LAK −0.2 and −2.4, HLE17 −0.3 and −1.7, and r²SCAN −0.6 and −2.5. All were low for oxides with empty d shells, and TASK averaged −0.7 in oxides and fluorides. VASP gives the levels, and our own scripts find the band edges. Any check in GPAW calls Libxc through a wrapper of our own for LAK and HLE17, and makes some of its PAW files afresh.", "caveats": ["The starting structure is from Yan et al., Dalton Transactions, 2025, doi:10.1039/d5dt01100k, with one misprinted coordinate corrected.", "Our PAW files hold the 4f electrons of Nd in the core, as those of a trivalent ion, so its 4f moments and levels are left out unless a method treats that shell by name."]}, "values": {"band_gap_in_TASK_in_eV": 4.74, "excess_of_the_least_direct_gap_over_the_band_gap_in_TASK_in_eV": null}, "structure": {"cell": {"a": 10.06, "c": 7.357}, "sites": [["Nd", "6h", 0.0305, 0.3857, 0.25], ["Ga", "6g", 0.8096, 0, 0], ["Ge", "4f", "1/3", "2/3", 0.0065], ["O", "2c", "1/3", "2/3", 0.25], ["O", "6g", 0.1778, 0, 0], ["O", "12i", 0.159, 0.5034, 0.5371], ["S", "6h", 0.0203, 0.6917, 0.25]], "relaxed_in": "r²SCAN", "starting_structure": "a measured one, from a paper's table"}, "notes_on_the_results": {"notes": ["Band gap in TASK, by VASP, on the structure that r²SCAN gave: 4.74 eV. Whether it is direct is left open, since the calculated cell is nearly 2 copies of a smaller one, whose bands it folds together.", "Band gap in r²SCAN itself, by our DFT code in the ground state: 3.77 eV."]}, "run_times": {"this_calculation": ["VASP, TASK ground state and band-edge search (42 atoms, 3×3×3 k-mesh): 31 min on 16 vCPUs (Intel Xeon)."]}}